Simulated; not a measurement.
{"formula": "Gd3CmZr4O14", "space_group": "R-3m", "property": "refractive index and optical absorption", "method": {"name": "r²SCAN by independent particles, moved to HSE06's gap, without excitons, local fields, phonons or spin–orbit coupling", "program": "dft", "known_error": "We have no test on magnets, and in our tests on 54 other crystals with direct gaps over 1.2 eV, it missed the refractive index measured below the gap by 3% on average."}, "notes": ["Spin–orbit coupling, which is left out, narrows the band gap by an estimated 0.40 eV, and may move the onsets by as much.", "The onsets share the error of HSE06's gap. We have no test on such magnets, and in our tests on four magnetic dioxides of actinides HSE06 missed the measured gap by 0.3 eV on average.", "The remaining notes are on the crystal's structure and ground state.", "Nearly all the compounds of Cm from which the hull is built are copies of like elements' compounds, so a missing competing phase is likelier than usual.", "The gap in r²SCAN is typically 20 to 30% too narrow, by our tests.", "With spin–orbit coupling a gap in r²SCAN is usually too narrow, so it needn't be nearer the real one than the gap without.", "r²SCAN can choose the wrong magnetic order, or give one to a crystal that really has none."], "caution": "The crystal's structure or ground state is in some doubt; see the notes after the results.", "values": {"refractive_index_at_long_wavelengths": 2.04, "electronic_permittivity": 4.15, "refractive_index_at_589_nm": 2.07, "birefringence_at_long_wavelengths": 0.001, "birefringence_at_589_nm": 0.002, "abbe_number": 41, "onset_of_direct_absorption_at_1_per_μm_eV": 4.81, "onset_above_band_gap_eV": 0.64, "onset_of_direct_absorption_at_10_per_μm_eV": 5.94, "direct_absorption_at_589_nm_per_μm": 0, "efficiency_of_an_ideal_solar_cell_0.5_μm_thick_by_direct_absorption_percent": 0.0}, "structure": {"cell": {"a": 7.495, "c": 18.352}, "sites": [["Gd", "9d", 0.5, 0, 0.5], ["Cm", "3a", 0, 0, 0], ["Zr", "3b", 0, 0, 0.5], ["Zr", "9e", 0.5, 0, 0], ["O", "6c", 0, 0, 0.1271], ["O", "18h", 0.1414, 0.8586, 0.4457], ["O", "18h", 0.141, 0.859, 0.6962]], "relaxed_in": "r²SCAN", "starting_structure": "a guess, made by putting other elements into another crystal's structure, with its cell estimated from like compounds, by learned potentials and a fit to DFT's volumes"}, "ground_state": {"method": "r²SCAN", "program": "dft", "energy_above_hull_meV_per_atom": 14, "magnetic_order": "ferrimagnetic", "kind_of_order_is_decided_in_this_method": false}, "notes_on_the_results": {"notes": ["Every transition is moved up by 1.37 eV, which makes the least direct gap 4.45 eV, as in HSE06. The band gap in HSE06 is 4.17 eV, and without a phonon or the flip of a spin nothing is absorbed between the two.", "The transition across r²SCAN's least direct gap, at Γ, is weak: its Kane energy 2|p|²/m is 0.08 eV, as a mean over polarisations (0.00 across c and 0.25 along c). The first transition at that point whose mean Kane energy is 1 eV or more lies 1.87 eV higher.", "Direct absorption that is under 1 per μm, but can still matter in a thick piece, begins at the least direct gap of 4.45 eV.", "The polarisations' onsets lie close together: their spread, from where one reaches 1 per μm to where all do, is 0.02 eV.", "Up to 11 eV, the mean ε₂, smoothed by 0.1 eV, has peaks of 5.9 at 8.0 eV and 6.1 at 9.2 eV.", "In a magnet one shift for all transitions is crude, and those within an ion's own shell, which colour many such crystals, are missing. If p, d or f levels of Cm form a band edge, spin–orbit coupling mixes them, which can brighten a weak or forbidden transition, though not one that parity forbids. r²SCAN misplaces the f levels of Gd and Cm, so the transitions from or to them are unreliable.", "The remaining notes are on the crystal's structure and ground state.", "The magnetic order is undecided, since the lowest states are too close to rank with confidence."]}, "run_times": {"this_property": ["HSE06 single point with band energies (22 atoms, 3×3×3 k-mesh, bands at 4 k-points, spin-polarised): 4.2 min on 16 vCPUs (Intel Xeon).", "r²SCAN single point with independent-particle optics, 2 runs (22 atoms, 128 k-points, spin-polarised): 58 s (1 k-point for the optics, 103 empty bands) and 37 min (133 empty bands, k·p interpolation between the k-points) on 16 vCPUs (Intel Xeon).", "Together these used 11 vCPU-hours."]}}